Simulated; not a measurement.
{"formula": "Rb4AmF10", "space_group": "C2/m", "property": "refractive index and optical absorption", "method": {"name": "r²SCAN by independent particles, moved to HSE06's gap, without excitons, local fields, phonons or spin–orbit coupling", "program": "dft", "known_error": "We have no test on magnets, and in our tests on 54 other crystals with direct gaps over 1.2 eV, it missed the refractive index measured below the gap by 3% on average."}, "notes": ["Spin–orbit coupling, which is left out, splits a partly filled f shell, and may change the gap and this spectrum markedly.", "The onsets share the error of HSE06's gap. We have no test on such magnets, and in our tests on four magnetic dioxides of actinides HSE06 missed the measured gap by 0.3 eV on average.", "Coordinates of k are in the reciprocal axes of the conventional cell.", "The remaining notes are on the crystal's structure and ground state.", "Nearly all the compounds of Am from which the hull is built are copies of like elements' compounds, so a missing competing phase is likelier than usual.", "A partly filled 5f shell has several states in r²SCAN, and a calculation can end in one that is up to 0.1 eV per atom above the lowest, with another gap and another ranking of the magnetic orders. An order of the 5f electrons can distort a crystal far more here than it really does: in our tests it strained a cubic one by 3.5%. In our tests against measurement, r²SCAN bound trivalent americium too weakly, by about 0.8 eV for each Am atom, and tetravalent by 0.4. So it can make americium divalent where it really isn't.", "r²SCAN puts the filled 5f levels of americium too high and the empty ones too low, so the real gap may be much wider than r²SCAN's, as it was by 1.5 to 2 eV in our tests of three dioxides.", "r²SCAN can choose the wrong magnetic order, or give one to a crystal that really has none."], "caution": "Some of these results are doubtful; see the notes after them.", "structure": {"cell": {"a": 13.862, "b": 5.976, "c": 9.757, "beta": 133.09}, "sites": [["Rb", "4i", 0.2225, 0, 0.8374], ["Rb", "4i", 0.3907, 0, 0.5902], ["Am", "2a", 0, 0, 0], ["F", "4h", 0, 0.1675, 0.5], ["F", "8j", 0.0735, 0.2087, 0.9054], ["F", "8j", 0.1604, 0.2068, 0.2384]], "relaxed_in": "r²SCAN", "starting_structure": "a guess, made by putting other elements into another crystal's structure, with its cell estimated from like compounds, by learned potentials and a fit to DFT's volumes"}, "values": {"refractive_index_at_long_wavelengths": 1.55, "electronic_permittivity": 2.42, "refractive_index_at_589_nm": 1.6, "refractive_index_at_589_nm_by_polarisation": {"at 8° from a": 1.56, "nearly perpendicular to the ab plane": 1.57, "along b": 1.65}, "birefringence_at_long_wavelengths": 0.078, "birefringence_at_589_nm": 0.095, "abbe_number": null, "onset_of_direct_absorption_at_1_per_μm_eV": 3.31, "onset_above_band_gap_eV": 0.79, "onset_of_direct_absorption_at_10_per_μm_eV": 3.48, "direct_absorption_at_589_nm_per_μm": 0, "efficiency_of_an_ideal_solar_cell_0.5_μm_thick_by_direct_absorption_percent": 2.3}, "ground_state": {"method": "r²SCAN", "program": "dft", "energy_above_hull_meV_per_atom": 20, "magnetic_order": "ferromagnetic", "kind_of_order_is_decided_in_this_method": false}, "notes_on_the_results": {"notes": ["Every transition is moved up by 1.50 eV, which makes the least direct gap 2.53 eV, as in HSE06. That is also its band gap.", "The transition across r²SCAN's least direct gap, at the zone-boundary point k = (1, 0, −0.5), is forbidden or nearly so: its Kane energy 2|p|²/m is under 0.01 eV. No transition at that point up to 3.0 eV higher has a mean Kane energy of 1 eV.", "Direct absorption that is under 1 per μm, but can still matter in a thick piece, begins at the least direct gap of 2.53 eV.", "Some polarisation reaches 1 per μm at 3.30 eV, and at 3.43 eV all of them do, a spread of 0.12 eV. The first polarisation lies at 62° from c and the last at 18° from a, 89° apart.", "Up to 10 eV, the mean ε₂, smoothed by 0.1 eV, has 6 peaks, of which the lowest in energy and the most prominent are 1.1 at 3.8 eV, 2.7 at 4.8 eV, 2.0 at 5.6 eV and 1.8 at 6.6 eV.", "The mean index rises by 0.0466 from 656 to 486 nm, for an Abbe number of 12.8, which doesn't count, since the crystal absorbs at or near those wavelengths.", "Sunlight (AM1.5G) offers 5.9 mA/cm² above the band gap of 2.53 eV, of which a film 500 nm thick on a mirror, with no reflection at its front, absorbs 1.2. With only the radiative loss of a perfect absorber with that gap, a film's efficiency would be 2.3%. That is as uncertain as the absorption near the edge.", "The shift exceeds the gap that it corrects, so the strength of the absorption near the edge is uncertain. Where that absorption is strong, the index is uncertain too, even at long wavelengths. In a magnet one shift for all transitions is crude, and those within an ion's own shell, which colour many such crystals, are missing. With Am, spin–orbit coupling could lower the edge by anything from almost nothing to about 1.2 eV, and no value from this spectrum is corrected for that. If p, d or f levels of Am form a band edge, spin–orbit coupling mixes them, which can brighten a weak or forbidden transition, though not one that parity forbids, and can shrink the spread between polarisations. r²SCAN misplaces the f levels of Am, so the transitions from or to them are unreliable.", "The remaining notes are on the crystal's structure and ground state.", "The crystal's relaxation began in space group I4/m with 15 atoms in the primitive cell, and didn't keep that symmetry.", "The ground state's moments on americium are the spins alone, without the orbital moments that spin–orbit coupling brings. The real moments on americium, and their order, may be quite different, or they may vanish.", "The magnetic order is undecided, since the lowest states are too close to rank with confidence."]}, "run_times": {"this_property": ["HSE06 single point with band energies, 2 runs (15 atoms, 30 k-points, bands at 7 k-points, spin-polarised): 3.7 to 6.1 min each on 16 vCPUs.", "PBEsol+U single point, 2 runs (15 atoms, 12 k-points, spin-polarised): 29 to 33 s each on 4 vCPUs (Intel Xeon).", "PBEsol+U search for the lowest filling of the orbitals (15 atoms, 12 k-points, spin-polarised, light settings): 1.9 min on 4 vCPUs (Intel Xeon).", "r²SCAN single point with independent-particle optics, 2 runs (15 atoms, 160 k-points, spin-polarised): 97 s (1 k-point for the optics, 34 empty bands) and 8.5 min (70 empty bands, k·p interpolation between the k-points) on 16 vCPUs (Intel Xeon).", "Together these used 5.5 vCPU-hours."]}}